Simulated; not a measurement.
{"formula": "Mg2SiO4", "space_group": "Pnma", "property": "effective masses", "method": {"name": "r²SCAN without spin–orbit coupling or phonons, as the bare bands' conductivity masses, averaged over each edge's carriers at 300 K", "program": "Our DFT code and BoltzTraP2 26.3.1", "known_error": "In our tests against HSE06 with spin–orbit coupling, r²SCAN's mean masses were 8% off for the electrons of 12 semiconductors and 13% off for the holes of nine, which were mostly too light."}, "notes": ["A carrier's mass is the harmonic mean over directions.", "The distance to the next band is the least at one k-point, among the states within 0.1 eV of the edge.", "The remaining notes are on the crystal's structure and ground state.", "The gap in r²SCAN is typically 20 to 30% too narrow, by our tests."], "caution": "The crystal's structure or ground state is in some doubt; see the notes after the results.", "values": {"electron_mass_mₑ": 0.43, "electron_masses_by_direction_mₑ": {"along b": 0.42, "along c": 0.43, "along a": 0.45}, "electron_density_of_states_mass_mₑ": 0.43, "effective_density_of_conduction_states_at_300_K_per_cm3": 7e+18, "conduction_bottom_at": "Γ", "distance_to_the_next_conduction_band_eV": 1.52, "hole_mass_mₑ": 2.5, "hole_masses_by_direction_mₑ": {"along a": 1.7, "along b": 2.1, "along c": 6.1}, "hole_density_of_states_mass_mₑ": 2.6, "effective_density_of_valence_states_at_300_K_per_cm3": 1.1e+20, "valence_top_at": "Γ", "distance_to_the_next_valence_band_eV": 0.19}, "structure": {"cell": {"a": 10.183, "b": 5.974, "c": 4.752}, "sites": [["Mg", "4a", 0, 0, 0], ["Mg", "4c", 0.2233, 0.25, 0.4911], ["Si", "4c", 0.4062, 0.25, 0.9259], ["O", "4c", 0.0535, 0.25, 0.722], ["O", "4c", 0.4084, 0.25, 0.266], ["O", "8d", 0.163, 0.5326, 0.2765]], "relaxed_in": "r²SCAN", "starting_structure": "a measured one from the Crystallography Open Database"}, "ground_state": {"method": "r²SCAN", "program": "our DFT code", "energy_above_hull_meV_per_atom": 0, "magnetic_order": "none"}, "notes_on_the_results": {"notes": ["The remaining notes are on the crystal's structure and ground state.", "Only estimates put some other structures of this formula higher, so one may still be lower. They rest partly on a stored DFT result in ABINIT's r²SCAN, shifted by a fit to the scale of our DFT code's r²SCAN, and partly on structures that a learned potential relaxed, and DFT didn't."]}, "run_times": {"this_property": ["Our DFT code, r²SCAN single point with band energies, 6 runs (28 atoms, 36 k-points): from 9 s (bands at 29 k-points) to 54 s (bands at 320 k-points) on 16 vCPUs, summing to 3.0 min.", "BoltzTraP2, band interpolation and Boltzmann transport (28 atoms, 5 bands, 361 irreducible k-points): 10 s on 4 vCPUs (AMD EPYC).", "Together these used 48 vCPU-minutes."]}}